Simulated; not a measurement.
{"formula": "CsPbNbS4", "space_group": "P2_1/m", "property": "relaxed structure and formation energy", "method": {"name": "r²SCAN+rVV10", "program": "dft"}, "notes": ["A learned potential took the relaxation's first steps, and DFT finished it. No distortion of lower symmetry was looked for, except any that an order of spins or orbitals brings, so the crystal may be unstable against one.", "The values with spin–orbit coupling rest on a further run, with no atom moved. All the others leave it out. In our tests on four compounds of Pb, formation energies lay 0.12 eV per atom below measured enthalpies on average without the coupling, and 0.03 below with it.", "The hull is built from a list of measured and predicted phases of these elements, in the same method. Most of those were relaxed by a learned potential and then loosely by DFT, which in a few left the potential's cell as it was.", "In our tests the cohesive energies of 22 transition metals missed by 0.4 eV per atom on average, and a compound carries its elements' errors in proportion.", "Without spin–orbit coupling, which lowers free atoms of Tl, Pb, Bi and Po, the cohesive energy is too high.", "A label such as S1 counts that element's sites, in the structure's order.", "The formation energy is relative to bcc Cs, fcc Pb, bcc Nb and orthorhombic S₈.", "Our list of phases has no other structure of this formula, so none was compared.", "The gap in r²SCAN+rVV10 is typically 20 to 30% too narrow, by our tests.", "With spin–orbit coupling a gap in r²SCAN+rVV10 is usually too narrow, so it needn't be nearer the real one than the gap without."], "structure": {"cell": {"a": 6.942, "b": 7.022, "c": 9.318, "beta": 107.85}, "sites": [["Cs", "2e", 0.2288, 0.25, 0.4377], ["Pb", "2e", 0.2619, 0.25, 0.9511], ["Nb", "2e", 0.7119, 0.25, 0.8267], ["S", "2e", 0.9045, 0.25, 0.6683], ["S", "2e", 0.9177, 0.25, 0.0682], ["S", "4f", 0.5007, 0.0053, 0.2109]], "relaxed_in": "r²SCAN+rVV10", "before_relaxation": {"source": "a calculated one from the Alexandria database", "space_group": "P2_1/m", "cell": {"a": 7.099, "b": 7.235, "c": 9.449, "beta": 107.02}, "sites": [["Cs", "2e", 0.2336, 0.25, 0.4384], ["Pb", "2e", 0.2661, 0.25, 0.9507], ["Nb", "2e", 0.7251, 0.25, 0.8329], ["S", "2e", 0.9149, 0.25, 0.6741], ["S", "2e", 0.9295, 0.25, 0.0687], ["S", "4f", 0.4841, 0.0002, 0.2024]]}}, "values": {"formation_energy_eV_per_atom": -1.119, "energy_above_hull_meV_per_atom": 25, "cohesive_energy_eV_per_atom": 4.4, "band_gap_eV": 2.44, "gap_is_direct": false, "least_direct_gap_eV": 2.61, "density_g_per_cm3": 4.31, "volume_Å3_per_atom": 30.89, "magnetic_order": "none", "formation_energy_with_spin_orbit_eV_per_atom": -1.081, "band_gap_with_spin_orbit_eV": 2.28, "least_direct_gap_with_spin_orbit_eV": 2.45, "dimensions_of_bonding": 3, "is_polar": false, "nearest_neighbours_Å": {"Nb–S": 2.27, "Pb–S": 2.92, "Cs–S": 3.46}, "neighbours": {"Cs": "8 S at 3.46 to 3.70 Å", "Pb": "6 S (1 at 2.92, 3 at 3.02 and 2 at 3.12 Å) [distorted PbS₆ trigonal prism; 2 more S at 3.71 Å]", "Nb": "4 S (1 at 2.27 and 3 at 2.28 Å) [NbS₄ tetrahedron, angles 104 to 112°]", "S1": "1 Nb at 2.28 Å, 1 Pb at 3.02 Å (Nb–S–Pb 86°) and 3 Cs (1 at 3.56 and 2 at 3.69 Å)", "S2": "1 Nb at 2.27 Å, 1 Pb at 2.92 Å (Nb–S–Pb 88°) and 1 Cs at 3.46 Å", "S3": "1 Nb at 2.28 Å, 2 Pb at 3.02 and 3.12 Å and 2 Cs at 3.66 and 3.70 Å"}, "shortest_distances_of_other_pairs_Å": {"Pb–Nb": 3.63}, "lowest_mixture_of_other_formulas": [{"formula": "CsNbS3", "space_group": "Pnma", "share_of_atoms": 0.714, "formation_energy_eV_per_atom": -1.334, "structure_is_from": "Alexandria"}, {"formula": "PbS", "space_group": "Fm-3m", "share_of_atoms": 0.286, "formation_energy_eV_per_atom": -0.671, "structure_is_from": "the Materials Project"}], "energy_above_that_mixture_meV_per_atom": 25}, "notes_on_the_results": {"notes": ["Through its 6 S, Pb shares edges with 2 Pb and 2 Nb, and corners with 2 Nb. Through its 4 S, Nb shares edges with 2 Pb, and corners with 2 Pb. That count leaves out Cs.", "No moments survive from a start with parallel spins.", "The band gap is indirect, from a point near k = (0.49, 0.41, 0.02) to the zone-boundary point k = (0.5, 0, −0.5). The least direct gap lies at a point near k = (0.52, 0.27, −0.11). Here k is in the reciprocal axes of the conventional cell."], "on_the_method": {"known_error": "On compounds with a large volume per atom in our tests, it missed measured formation enthalpies by 0.06 eV per atom and volumes by 1.7% on average. Its competing phases and elements may have used any of our builds. Put on one zero, their energies agreed within 0.13 meV per atom in nine of ten, but about one magnetic run in fifty ended in another state."}}, "run_times": {"relaxation_and_ground_state": ["The learned potential PET-MAD, first guess at the structure, which DFT may not use (14 atoms): 10 s on 4 vCPUs (Intel Xeon).", "r²SCAN+rVV10 single point, 2 runs (14 atoms): 14 s (18 k-points) and 22 s (24 k-points, spin-polarised) on 4 vCPUs (Intel Xeon).", "r²SCAN+rVV10 single point (14 atoms, 90 k-points): 9 s on 16 vCPUs (Intel Xeon).", "r²SCAN+rVV10 relaxation (14 atoms, 24 k-points, 6 steps): 18 s on 16 vCPUs (Intel Xeon).", "r²SCAN+rVV10 single point with band energies, 3 runs (14 atoms, 24 k-points): from 8 s (bands at 77 k-points) to 14 s (bands at 76 k-points) on 16 vCPUs, summing to 31 s.", "r²SCAN+rVV10+SOC single point with band energies, 2 runs (14 atoms, 18 k-points): 27 s (bands at 16 k-points) and 28 s (with a search for the band edges over many further k-points) on 16 vCPUs (Intel Xeon).", "Together these used 33 vCPU-minutes."]}}